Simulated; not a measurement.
{"formula": "Ag3Al4", "space_group": "R3m", "property": "relaxed structure and formation energy", "method": {"name": "r²SCAN", "program": "dft", "known_error": "On alloys and other crystals with few anions or none in our tests, it missed measured formation enthalpies by 0.05 eV per atom and volumes by 1.5% on average. Its competing phases and elements may have used any of our builds. Put on one zero, their energies agreed within 0.13 meV per atom in nine of ten, but about one magnetic run in fifty ended in another state."}, "notes": ["A learned potential took the relaxation's first steps, and DFT finished it. No distortion of lower symmetry was looked for, except any that an order of spins or orbitals brings, so the crystal may be unstable against one.", "The hull is built from a list of measured and predicted phases of these elements, in the same method. Most of those were relaxed by a learned potential and then loosely by DFT, which in a few left the potential's cell as it was.", "In our tests the cohesive energies of 22 transition metals missed by 0.4 eV per atom on average, and a compound carries its elements' errors in proportion.", "The states at the Fermi level are averaged over about 0.1 eV.", "A label such as Ag1 counts that element's sites, in the structure's order.", "The formation energy is relative to fcc Ag and fcc Al."], "caution": "Some of these results are doubtful; see the notes after them.", "structure": {"cell": {"a": 2.912, "c": 46.988}, "sites": [["Ag", "3a", 0, 0, 0], ["Ag", "3a", 0, 0, 0.1453], ["Ag", "3a", 0, 0, 0.4277], ["Al", "3a", 0, 0, 0.286], ["Al", "3a", 0, 0, 0.5723], ["Al", "3a", 0, 0, 0.7144], ["Al", "3a", 0, 0, 0.8585]], "relaxed_in": "r²SCAN", "before_relaxation": {"source": "a calculated one from the Alexandria database", "space_group": "R3m", "cell": {"a": 2.926, "c": 48.041}, "sites": [["Ag", "3a", 0, 0, 0], ["Ag", "3a", 0, 0, 0.1444], ["Ag", "3a", 0, 0, 0.4267], ["Al", "3a", 0, 0, 0.2862], ["Al", "3a", 0, 0, 0.5717], ["Al", "3a", 0, 0, 0.7139], ["Al", "3a", 0, 0, 0.8572]]}}, "values": {"formation_energy_eV_per_atom": -0.015, "energy_above_hull_meV_per_atom": 22, "cohesive_energy_eV_per_atom": 3.3, "band_gap_eV": 0.0, "states_at_fermi_level_per_eV_per_atom": 0.24, "unenhanced_sommerfeld_coefficient_mJ_per_K2_per_mol_of_atoms": 0.56, "density_g_per_cm3": 6.23, "volume_Å3_per_atom": 16.44, "magnetic_order": "none", "dimensions_of_bonding": 3, "is_polar": true, "nearest_neighbours_Å": {"Ag–Al": 2.76, "Al–Al": 2.78}, "neighbours": {"Ag1": "6 Al (3 at 2.79 and 3 at 2.80 Å) and 6 Ag at 2.91 Å [cuboctahedron]", "Ag2 and Ag3": "3 Al at 2.76 Å and 9 Ag at 2.91 to 2.93 Å [cuboctahedron]", "Al1": "9 Al (3 at 2.78 and 6 at 2.91 Å) and 3 Ag at 2.79 Å [cuboctahedron]", "Al2": "12 Al (6 at 2.78 and 6 at 2.91 Å) [cuboctahedron]", "Al3": "6 Ag (3 at 2.76 and 3 at 2.80 Å) and 6 Al at 2.91 Å [cuboctahedron]", "Al4": "3 Ag at 2.76 Å and 9 Al (3 at 2.78 and 6 at 2.91 Å) [cuboctahedron]"}, "lowest_mixture_of_other_formulas": [{"formula": "AgAl", "space_group": "Pmmn", "share_of_atoms": 0.857, "formation_energy_eV_per_atom": -0.043, "structure_is_from": "Alexandria"}, {"formula": "Al", "share_of_atoms": 0.143}], "energy_above_that_mixture_meV_per_atom": 22}, "notes_on_the_results": {"notes": ["Another structure of this formula, one from Alexandria in space group R-3m, lies 8 meV per atom below the crystal. That structure has a formation energy of −0.022 eV per atom and 16.4 Å³ per atom, and is listed with 7 atoms in its primitive cell. On its own mesh of k-points, that structure's gap is zero in r²SCAN.", "No lower state came from starting with parallel spins."]}, "run_times": {"relaxation_and_ground_state": ["The learned potential PET-MAD, first guess at the structure, which DFT may not use (7 atoms): 11 s on 4 vCPUs (AMD EPYC).", "r²SCAN single point, 5 runs (7 atoms): from 9 s (100 k-points, spin-polarised) to 27 s (968 k-points) on 4 vCPUs (Intel Xeon), summing to 85 s.", "r²SCAN relaxation (7 atoms, 338 k-points, 9 steps): 25 s on 4 vCPUs (Intel Xeon).", "r²SCAN relaxation (7 atoms, 968 k-points, 5 steps): 6 s on 16 vCPUs (AMD EPYC).", "r²SCAN single point with band energies (7 atoms, 392 k-points, bands at 196 k-points): 47 s on 4 vCPUs (Intel Xeon).", "Together these used 13 vCPU-minutes."]}}